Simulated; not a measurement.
{"formula": "CaTaO2N", "space_group": "Pmc2_1", "property": "electric field gradients and quadrupole couplings", "method": {"name": "r²SCAN", "program": "dft", "known_error": "In our tests on 74 crystals, 83 quadrupole couplings of various elements lay typically 10% from the measured ones, and within 25% four times in five, though small ones can be far off."}, "notes": ["The gradients are for atoms at rest. Vzz is the tensor's principal value of largest size. A coupling is the size of eQVzz/h, for the isotope's tabulated quadrupole moment Q (Stone, IAEA, INDC(NDS)-0833, 2021). A site's number counts its element's sites in the structure's order.", "Spin–orbit coupling is left out, which can move the gradients at and beside Ta. In our tests it moved some heavy elements' by next to nothing, and Bi's in Bi₂Se₃ by over half.", "The remaining notes are on the crystal's structure and ground state.", "The gap in r²SCAN is typically 20 to 30% too narrow, by our tests."], "caution": "Some of these results are doubtful; see the notes after them.", "values": {"sites": {"Ca1": {"Vzz_1e21_V_per_m2": 2.62, "asymmetry": 0.41, "isotope": "43Ca", "quadrupole_coupling_size_MHz": 2.59, "highest_NQR_line_MHz": 0.545}, "Ca2": {"Vzz_1e21_V_per_m2": -1.48, "asymmetry": 0.57, "isotope": "43Ca", "quadrupole_coupling_size_MHz": 1.46, "highest_NQR_line_MHz": 0.302}, "Ta": {"Vzz_1e21_V_per_m2": -14.2, "asymmetry": 0.96, "isotope": "181Ta", "quadrupole_coupling_size_MHz": 1088, "highest_NQR_line_MHz": 210}, "O1": {"Vzz_1e21_V_per_m2": 2.18, "asymmetry": 0.41, "isotope": "17O", "quadrupole_coupling_size_MHz": 1.35, "highest_NQR_line_MHz": 0.393}, "O2": {"Vzz_1e21_V_per_m2": 2.38, "asymmetry": 0.59, "isotope": "17O", "quadrupole_coupling_size_MHz": 1.47, "highest_NQR_line_MHz": 0.416}, "O3": {"Vzz_1e21_V_per_m2": -2.24, "asymmetry": 0.46, "isotope": "17O", "quadrupole_coupling_size_MHz": 1.39, "highest_NQR_line_MHz": 0.401}, "N": {"Vzz_1e21_V_per_m2": -2.86, "asymmetry": 0.38, "Vzz_axis": "towards a neighbouring Ta", "isotope": "14N", "quadrupole_coupling_size_MHz": 1.41, "highest_NQR_line_MHz": 1.2}}}, "structure": {"cell": {"a": 7.788, "b": 5.559, "c": 5.667}, "sites": [["Ca", "2a", 0, 0.2352, 0], ["Ca", "2b", 0.5, 0.2565, 0.0825], ["Ta", "4c", 0.2543, 0.2645, 0.5469], ["O", "2a", 0, 0.329, 0.5475], ["O", "2b", 0.5, 0.1531, 0.5026], ["O", "4c", 0.2034, 0.0378, 0.2348], ["N", "4c", 0.2953, 0.4643, 0.8154]], "relaxed_in": "r²SCAN", "starting_structure": "a calculated one from the Materials Project"}, "ground_state": {"method": "r²SCAN", "program": "dft", "energy_above_hull_meV_per_atom": 1, "magnetic_order": "none"}, "notes_on_the_results": {"notes": ["By Löwdin's projections, N's p orbital along the axis of Vzz holds 1.46 electrons, and the two across it 1.40 each on average. These counts move charge from anions to cations, so they compare only between sites with like neighbours, and to about 0.03 electron. In our tests an imbalance of under 0.2 electron followed the gradient poorly.", "Where the asymmetry is near 1, Vzz's sign and axis say little.", "The remaining notes are on the crystal's structure and ground state.", "Learned potentials relaxed some other structures of this formula and put them higher, and DFT didn't calculate them, so one may still be lower."]}, "run_times": {"this_property": ["r²SCAN single point with electric field gradients (20 atoms, 150 k-points): 22 s on 4 vCPUs (AMD EPYC).", "r²SCAN single point (20 atoms, 150 k-points): 43 s on 4 vCPUs (AMD EPYC).", "Together these used 4.3 vCPU-minutes."]}}